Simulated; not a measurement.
{"formula": "KYAs2O7", "space_group": "C2", "property": "refractive index and optical absorption", "method": {"name": "r²SCAN by independent particles, moved to HSE06's gap, without excitons, local fields, phonons or spin–orbit coupling", "program": "dft", "known_error": "In our tests on 54 crystals with direct gaps over 1.2 eV, it missed the refractive index measured below the gap by 3% on average, while Abbe numbers were about a quarter too high, and absorption near the edge was often only half the measured."}, "notes": ["The remaining notes are on the crystal's structure and ground state.", "The gap in r²SCAN is typically 20 to 30% too narrow, by our tests."], "values": {"refractive_index_at_long_wavelengths": 1.68, "electronic_permittivity": 2.83, "refractive_index_at_589_nm": 1.7, "refractive_index_at_589_nm_by_polarisation": {"at 36° from c": 1.69, "along b": 1.71, "at 46° from a": 1.71}, "birefringence_at_long_wavelengths": 0.017, "birefringence_at_589_nm": 0.017, "abbe_number": 53, "onset_of_direct_absorption_at_1_per_μm_eV": 6.08, "onset_above_band_gap_eV": 0.23, "onset_of_direct_absorption_at_10_per_μm_eV": 6.82, "direct_absorption_at_589_nm_per_μm": 0, "efficiency_of_an_ideal_solar_cell_0.5_μm_thick_by_direct_absorption_percent": 0.0}, "structure": {"cell": {"a": 7.382, "b": 9.306, "c": 4.975, "beta": 99.85}, "sites": [["K", "2a", 0, 0, 0], ["Y", "2a", 0, 0.6053, 0], ["As", "4c", 0.2063, 0.2787, 0.4247], ["O", "2b", 0, 0.2026, 0.5], ["O", "4c", 0.1477, 0.7836, 0.2818], ["O", "4c", 0.159, 0.4367, 0.2697], ["O", "4c", 0.2298, 0.6548, 0.7823]], "relaxed_in": "r²SCAN", "starting_structure": "a guess, made by putting other elements into a known structure and scaling its cell"}, "ground_state": {"method": "r²SCAN", "program": "dft", "energy_above_hull_meV_per_atom": 34, "magnetic_order": "none"}, "notes_on_the_results": {"notes": ["Every transition is moved up by 1.22 eV, which makes the least direct gap 5.87 eV, as in HSE06. That is also its band gap, to within 0.02 eV.", "The transition across r²SCAN's least direct gap, at Γ, is weak: its Kane energy 2|p|²/m is 0.72 eV, as a mean over polarisations. The first transition at that point whose mean Kane energy is 1 eV or more lies 0.77 eV higher.", "Some polarisation reaches 1 per μm at 5.90 eV, and at 6.46 eV all of them do, a spread of 0.56 eV. The first polarisation lies at 33° from c and the last at 42° from a, 88° apart.", "Up to 13 eV, the mean ε₂, smoothed by 0.1 eV, has peaks of 3.5 at 8.9 eV, 2.7 at 10.5 eV and 3.5 at 11.4 eV.", "The onsets share the error of HSE06's gap. In our tests on crystals other than halides to which it gave 4 to 6 eV, HSE06 missed 14 measured band gaps by 0.4 eV on average, nearly always too narrow, and 28 edges of absorption by as much, either way."]}, "run_times": {"this_property": ["HSE06 single point with band energies (11 atoms, 36 k-points, bands at 7 k-points): 15 s on 16 vCPUs (Intel Xeon).", "r²SCAN single point with independent-particle optics (11 atoms, 96 k-points, 24-point k-mesh for the optics, 87 bands, k·p interpolation between the k-points): 36 s on 4 vCPUs (Intel Xeon).", "r²SCAN single point with independent-particle optics (11 atoms, 96 k-points, 1 k-point for the optics, 28 empty bands): 19 s on 4 vCPUs (Intel Xeon).", "Together these used 7.7 vCPU-minutes."]}}